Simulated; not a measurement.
{"formula": "MgNiO2", "space_group": "I4_1/amd", "property": "infrared spectrum", "method": {"name": "r²SCAN+U (U = 2.4 eV on Ni), from the harmonic vibrations at Γ and the Born charges, with those charges from Berry phases, and with the electronic permittivity in HSE06", "program": "dft", "known_error": "In our tests of r²SCAN on 200 measured infrared and Raman lines of 41 crystals, half of the frequencies were within 1.6% and nine in ten within 7%, soft ones worst, but no intensity was compared with a measurement; none of those tests was on a magnet."}, "notes": ["Only a few kinds of bond are examined in naming a mode's motion, so it may also stretch others.", "The magnetic order has less symmetry than the atoms, and the modes are averaged over its domains, so any splitting that it causes is left out.", "The lines are at their harmonic, transverse frequencies. Stability away from Γ wasn't calculated. Intensities are areas, averaged over directions and for a mole of the formula as it's written. A relative one has the largest as 100, and is null where symmetry forbids the line. Brackets give the direction of the field that is absorbed. Only the main shares of the kinetic energy are given.", "The remaining notes are on the crystal's structure and ground state.", "In our tests on oxides of divalent Mn or Ni, the gap in r²SCAN with a U was mostly too narrow, by up to 1.8 eV.", "r²SCAN+U can choose the wrong magnetic order, or give one to a crystal that really has none."], "caution": "Some of these results are doubtful; see the notes after them.", "structure": {"origin_choice": 2, "cell": {"a": 4.191, "c": 8.371}, "sites": [["Mg", "4a", 0, 0.75, 0.125], ["Ni", "4b", 0, 0.25, 0.375], ["O", "8e", 0, 0.25, 0.1244]], "relaxed_in": "r²SCAN+U (U = 2.4 eV on Ni)", "starting_structure": "a calculated one from the Alexandria database"}, "values": {"infrared_active_lines": 5, "strongest_line_cm-1": 408, "its_intensity_km_per_mol": 1518, "total_intensity_km_per_mol": 2286, "highest_polar_longitudinal_frequency_cm-1": 666, "lines": [{"frequency_cm-1": 206, "symmetry": "Eg", "relative_intensity": null, "raman_active": true, "kinetic_energy": "Ni 85%"}, {"frequency_cm-1": 250, "symmetry": "B1g", "relative_intensity": null, "raman_active": true, "kinetic_energy": "Ni 97%"}, {"frequency_cm-1": 287, "symmetry": "A2u (∥ c)", "relative_intensity": 0, "raman_active": false, "kinetic_energy": "Mg 48%, Ni 43%"}, {"frequency_cm-1": 295, "symmetry": "Eu (⊥ c)", "relative_intensity": 0, "raman_active": false, "kinetic_energy": "Mg 47%, Ni 41%"}, {"frequency_cm-1": 327, "symmetry": "Eg", "relative_intensity": null, "raman_active": true, "kinetic_energy": "Mg 79%"}, {"frequency_cm-1": 394, "symmetry": "B1g", "relative_intensity": null, "raman_active": true, "kinetic_energy": "Mg 97%"}, {"frequency_cm-1": 408, "symmetry": "Eu (⊥ c)", "relative_intensity": 100, "raman_active": false, "kinetic_energy": "O 68%, Mg 25%", "motion": "stretches Ni–O and Mg–O"}, {"frequency_cm-1": 409, "symmetry": "A2u (∥ c)", "relative_intensity": 50, "raman_active": false, "kinetic_energy": "O 64%, Mg 31%", "motion": "stretches Mg–O and Ni–O"}, {"frequency_cm-1": 443, "symmetry": "Eg", "relative_intensity": null, "raman_active": true, "kinetic_energy": "O 89%", "motion": "stretches Ni–O"}, {"frequency_cm-1": 456, "symmetry": "B2u", "relative_intensity": null, "raman_active": false, "kinetic_energy": "O 100%", "motion": "stretches Ni–O and Mg–O"}, {"frequency_cm-1": 461, "symmetry": "A1g", "relative_intensity": null, "raman_active": true, "kinetic_energy": "O 100%", "motion": "stretches Ni–O and Mg–O"}, {"frequency_cm-1": 482, "symmetry": "Eu (⊥ c)", "relative_intensity": 0, "raman_active": false, "kinetic_energy": "O 92%", "motion": "stretches Mg–O"}, {"frequency_cm-1": 487, "symmetry": "Eg", "relative_intensity": null, "raman_active": true, "kinetic_energy": "O 90%", "motion": "stretches Mg–O"}, {"frequency_cm-1": 520, "symmetry": "B1g", "relative_intensity": null, "raman_active": true, "kinetic_energy": "O 99%", "motion": "stretches Ni–O and Mg–O"}]}, "ground_state": {"method": "r²SCAN+U", "program": "dft", "energy_above_hull_meV_per_atom": 0, "magnetic_order": "antiferromagnetic"}, "notes_on_the_results": {"notes": ["The field's k-mesh was a little too coarse. So HSE06's response is corrected by half of the change that PBEsol+U shows from that mesh to a converged one, since HSE06's electronic permittivity changed by about that share in our tests. Uncorrected, the mean electronic permittivity is 3.94. In our tests HSE06's electronic permittivity was 5% below the measured one in MnO, and 7 to 25% below PBEsol+U's in four oxides.", "By symmetry, the optical modes are A1g + 3B1g + 4Eg, seen in Raman spectra alone; 2A2u + 3Eu, seen in infrared spectra alone; and B2u, seen in neither.", "The Born charges, as means over directions and each element's atoms, are 2.08 for Mg, 2.01 for Ni and −2.04 for O. A line's dipole needn't follow from the mean Born charges, since their principal values run from −2.43 to −1.66 for O."]}, "run_times": {"this_property": ["r²SCAN+U finite-difference Γ-point phonons with their ground state (16 atoms, 60 k-points, spin-polarised): 9.7 min on 16 vCPUs (AMD EPYC).", "r²SCAN+U single point with Berry-phase polarisation (16 atoms, 100 k-points, spin-polarised): 64 s on 4 vCPUs (AMD EPYC).", "r²SCAN+U single point with Berry-phase polarisation, 12 runs (16 atoms, 100 k-points, spin-polarised): 47 to 60 s each on 16 vCPUs (AMD EPYC), summing to 10 min.", "HSE06 single point (16 atoms, 16 k-points, spin-polarised): 17 s on 16 vCPUs (AMD EPYC).", "HSE06 DFPT permittivity and Born charges with their ground state (16 atoms, 16 k-points, spin-polarised): 10 min on 16 vCPUs (AMD EPYC).", "PBEsol+U single point (16 atoms, 60 k-points, spin-polarised): 12 s on 4 vCPUs (AMD EPYC).", "PBEsol+U single point (16 atoms, 280 k-points, spin-polarised): 10 s on 16 vCPUs (AMD EPYC).", "PBEsol+U single point with band energies, 3 runs (16 atoms, 280 k-points, spin-polarised): from 9 s (bands at 10 k-points) to 25 s (bands at 122 k-points) on 16 vCPUs (AMD EPYC), summing to 49 s.", "PBEsol+U DFPT permittivity and Born charges with their ground state (16 atoms, 16 k-points, spin-polarised): 85 s on 4 vCPUs (AMD EPYC).", "PBEsol+U DFPT permittivity and Born charges with their ground state (16 atoms, 60 k-points, 960-point k-mesh for the field's response in a reduced basis, spin-polarised): 4.4 min on 32 vCPUs (AMD EPYC).", "Together these used 11 vCPU-hours."]}}